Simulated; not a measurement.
{"formula": "NbNi12Sb3", "space_group": "P4/mmm", "property": "orbital make-up of the electronic states", "method": {"name": "r²SCAN, with Löwdin's projections of the states", "program": "our DFT code", "known_error": "In our tests on 61 crystals, our DFT code and VASP agreed within 0.05 eV on a centre and 1 point on a share nine times in ten, but another choice of orbitals often changes a share by 10 to 60% of itself, and typically moves a centre by 0.1 eV, or by 0.3 for an early metal's d and 0.7 for a metal's p."}, "notes": ["Our DFT code projects the states on free atoms' orbitals, made orthogonal by Löwdin's method, and our own script averages over energy, so counts and shares are approximate.", "A shell's centre is the mean energy of the middle 80% of its filled states, over all its element's atoms, and its marks are the means around their 10% and 90% points. Its count includes its share of the bonds, so a formally empty shell has one too.", "Energies are from the Fermi level, and states are counted down to −12 eV, or −17 for Nb 4d, Sb 5s and Sb 5p. A shell may have gaps between its marks, so its centre is a mean and needn't be a level. Weight in a distant band can pull a mark far out, and the centre too.", "Densities of states are of both spins, and are converged to about 5%, except beside narrow peaks and in dips. Those at the Fermi level are averaged over about 0.1 eV, so beside a steep edge they take in its tail.", "The rest of the states lies in shells that aren't named, such as most elements' outer s, or in no orbital, as between the atoms. Most metals' empty p shells aren't projected on, so their neighbours' counts and shares take in part of that weight.", "These states are calculated without spin–orbit coupling, which would split Sb 5p."], "caution": "The crystal's structure or ground state is in some doubt; see the notes after the results.", "structure": {"cell": {"a": 3.68, "c": 14.738}, "sites": [["Nb", "1a", 0, 0, 0], ["Ni", "1c", 0.5, 0.5, 0], ["Ni", "1d", 0.5, 0.5, 0.5], ["Ni", "2h", 0.5, 0.5, 0.247], ["Ni", "4i", 0, 0.5, 0.1196], ["Ni", "4i", 0, 0.5, 0.3739], ["Sb", "1b", 0, 0, 0.5], ["Sb", "2g", 0, 0, 0.2491]], "relaxed_in": "r²SCAN", "starting_structure": "a calculated one from the Alexandria database"}, "values": {"filled_shells": {"Nb 4d": {"electrons_per_atom": 4.3, "centre_eV": -3.76, "lower_mark_eV": -5.5, "upper_mark_eV": -1.6}, "Ni 3d": {"electrons_per_atom": 8.9, "centre_eV": -2.19, "lower_mark_eV": -4.0, "upper_mark_eV": -0.9}, "Sb 5s": {"electrons_per_atom": 1.6, "centre_eV": -11.12, "lower_mark_eV": -12.8, "upper_mark_eV": -4.8}, "Sb 5p": {"electrons_per_atom": 3.6, "centre_eV": -5.42, "lower_mark_eV": -7.6, "upper_mark_eV": -2.1}}, "states_at_the_fermi_level_per_eV_per_atom": 0.63, "mean_states_per_eV_per_atom_in_ranges_from_the_fermi_level": {"−1.5 to 0 eV": 1.39, "−0.3 to 0 eV": 0.68, "0 to 0.3 eV": 0.72, "0 to 1.5 eV": 0.6}, "shares_at_the_fermi_level_percent": {"Ni 3d": 74, "Sb 5p": 15, "Nb 4d": 5, "Sb 5s": 1, "the rest": 5}, "states_at_the_fermi_level_per_eV_per_atom_of_its_element": {"Nb 4d": 0.54, "Ni 3d": 0.62, "Sb 5s": 0.024, "Sb 5p": 0.49}}, "ground_state": {"method": "r²SCAN", "program": "our DFT code", "energy_above_hull_meV_per_atom": 38, "magnetic_order": "antiferromagnetic", "kind_of_order_is_decided_in_this_method": false}, "notes_on_the_results": {"notes": ["Within 1.5 eV of the Fermi level the density of states, per eV and atom and averaged over about 0.1 eV, is highest (3.02) at the lower end of that range. Within 1.5 eV of the Fermi level it is lowest (0.41) at +1.15 eV.", "The remaining notes are on the crystal's structure and ground state.", "The magnetic order is undecided, since the lowest states are too close to rank with confidence. DFT often gives a metal weak moments that the real one lacks, so this one's may not be real."]}, "run_times": {"this_property": ["Our DFT code, r²SCAN single point with density of states (32 atoms, 300 k-points, 972-point k-mesh for the density of states, spin-polarised): 8.4 min on 16 vCPUs (Intel Xeon)."]}}